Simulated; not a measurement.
{"formula": "LiCdP", "space_group": "F-43m", "property": "relaxed structure and ground state", "method": {"name": "LAK", "program": "VASP 6.6.1", "in_general": "The crystal is relaxed with density functional theory in VASP, a plane-wave PAW code, using LAK, a meta-GGA functional, with spin. DFT starts from a learned potential's guess (PET-MAD or PET-OMat) where that lies near the starting structure, and from the starting structure too where the guess goes far. A few collinear magnetic orders are tried wherever a moment survives, and the relaxation keeps the starting symmetry unless such an order lowers it. All this is at 0 K, for perfectly ordered crystals, without zero-point energy, spin–orbit coupling, a Hubbard U or long-range dispersion forces. VASP gives the energies, forces and stresses, and our own optimiser moves the atoms and the cell, with the stress corrected for the finite cutoff."}, "structure": {"cell": {"a": 6.194}, "sites": [["Li", "4a", 0, 0, 0], ["Cd", "4b", 0.5, 0.5, 0.5], ["P", "4c", 0.25, 0.25, 0.25]], "relaxed_in": "LAK", "starting_structure": "a calculated one from the Open Quantum Materials Database", "before_relaxation": {"space_group": "F-43m", "cell": {"a": 6.094}, "sites": [["Li", "4a", 0, 0, 0], ["Cd", "4b", 0.5, 0.5, 0.5], ["P", "4c", 0.25, 0.25, 0.25]]}}, "values": {"volume_Å3_per_atom": 19.8, "density_g_per_cm3": 4.2, "formation_energy_eV_per_atom": -0.57, "band_gap_eV": 1.45, "least_direct_gap_eV": 1.45, "magnetic_order": "none"}, "notes_on_the_results": {"notes": ["Relaxed LiCdP: space group F-43m, 3 atoms in the primitive cell, 19.80 Å³ per atom, 4.20 g/cm³", "Neighbours: Li has 4 P at 2.68 Å and 6 Cd at 3.10 Å [LiP₄ tetrahedron]. Cd has 4 P at 2.68 Å and 6 Li at 3.10 Å [CdP₄ tetrahedron]. P has 4 Cd at 2.68 Å and 4 Li at 2.68 Å [PCd₄Li₄ cube].", "Formation energy: −0.570 eV per atom, from bcc Li (space group Im-3m), hcp Cd (space group P6_3/mmc) and black P (space group Cmce; measured enthalpies usually start from red P or else from white P, which lies higher).", "Magnetism: no moments survive from a start with parallel spins.", "Band gap (LAK): 1.45 eV, direct, at Γ."]}, "run_times": {"this_calculation": ["The learned potential PET-MAD, first guess at the structure, which DFT may not use (3 atoms): 7 s on 4 vCPUs (AMD EPYC).", "VASP, LAK single point, 2 runs (3 atoms): 61 s (5×5×5 k-mesh, spin-polarised, light settings) and 75 s (7×7×7 k-mesh) on 4 vCPUs (Intel Xeon).", "The learned potential PET-OMat, finite-difference Hessian to precondition DFT's relaxation (3 atoms): 9 s on 4 vCPUs (Intel Xeon).", "VASP, LAK relaxation (3 atoms, 5×5×5 k-mesh, 3 steps): 3.0 min on 4 vCPUs (Intel Xeon).", "VASP, LAK single point with band energies (3 atoms, 6×6×6 k-mesh, bands at 47 k-points): 2.9 min on 4 vCPUs (Intel Xeon).", "Together these used 34 vCPU-minutes."]}}